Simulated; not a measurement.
{"formula": "Gd2Mn2O7", "space_group": "Fd-3m", "property": "orbital make-up of the electronic states", "method": {"name": "r²SCAN+U (U = 1.7 eV on Mn), with Löwdin's projections of the states", "program": "our DFT code", "known_error": "In our tests on eleven compounds of Cr to Ni, VASP's U, which acts on other orbitals than our DFT code's, gave the d states 1 to 9 points more of the valence edge, in one made the lowest empty state another band's, and moved the d states' centre up by up to 0.4 eV and the anion's p down by up to 0.6 in the five where those were compared, while another choice of orbitals often changes a share by 10 to 60% of itself."}, "notes": ["Our DFT code projects the states on free atoms' orbitals, made orthogonal by Löwdin's method, and our own script averages over energy, so counts and shares are approximate.", "A shell's centre is the mean energy of the middle 80% of its filled states, over all its element's atoms, and its marks are the means around their 10% and 90% points. Its count includes its share of the bonds, so a formally empty shell has one too.", "What a shell has below the lowest energy that is counted, as in the 2s bands of N, O and F, is left out, so its count can be short.", "r²SCAN puts Gd's filled 4f states about 3 eV too high, and its empty ones too low.", "Energies are from the valence-band top, and states are counted down to −12 eV. A shell may have gaps between its marks, so its centre is a mean and needn't be a level. Weight in a distant band can pull a mark far out, and the centre too.", "The U lowers the filled states of the shell that it acts on and raises the empty ones, so these figures depend on its size.", "The shares of the highest filled and the lowest empty state are means over any states that are degenerate with them. Those within 0.3 eV can differ, since a flatter band nearby can outweigh that state.", "The rest of the states lies in shells that aren't named, such as most elements' outer s, or in no orbital, as between the atoms. Most metals' empty p shells aren't projected on, so their neighbours' counts and shares take in part of that weight.", "The d shell of Gd is wide enough to take in part of the neighbours' states, so its weight in the filled states can be too high.", "These states are calculated without spin–orbit coupling, which would split Gd 4f.", "The remaining notes are on the crystal's structure and ground state.", "In our tests on oxides, the gap in r²SCAN with a U missed measured ones by 0.5 eV on average, and was about as often too wide as too narrow.", "r²SCAN+U can choose the wrong magnetic order, or give one to a crystal that really has none."], "caution": "The crystal's structure or ground state is in some doubt; see the notes after the results.", "values": {"filled_shells": {"Gd 5d": {"electrons_per_atom": 1.1, "centre_eV": -3.0, "lower_mark_eV": -4.6, "upper_mark_eV": -1.0}, "Gd 4f": {"electrons_per_atom": 7.1, "centre_eV": -2.22, "lower_mark_eV": -2.8, "upper_mark_eV": -1.5}, "Mn 3d": {"electrons_per_atom": 4.8, "centre_eV": -3.72, "lower_mark_eV": -5.4, "upper_mark_eV": -1.2}, "O 2p": {"electrons_per_atom": 4.9, "centre_eV": -2.43, "lower_mark_eV": -4.7, "upper_mark_eV": -0.6}}, "shares_within_0.3_eV_of_the_valence_band_top_percent": {"O 2p": 83, "Gd 4f": 7, "Mn 3d": 7, "Gd 5d": 1, "the rest": 2}, "shares_within_0.3_eV_of_the_conduction_band_bottom_percent": {"Mn 3d": 56, "O 2p": 27, "Gd 5d": 8, "the rest": 9}, "shares_of_the_highest_filled_state_percent": {"O 2p": 86, "Gd 4f": 6, "Mn 3d": 5, "Gd 5d": 1, "the rest": 1}, "shares_of_the_lowest_empty_state_percent": {"Mn 3d": 59, "O 2p": 21, "Gd 5d": 10, "the rest": 10}, "other_spins_edge_below_the_valence_band_top_eV": 0.25, "other_spins_edge_above_the_conduction_band_bottom_eV": 1.5, "top_and_bottom_have_opposite_spins": false}, "structure": {"origin_choice": 2, "cell": {"a": 10.007}, "sites": [["Gd", "16c", 0, 0, 0], ["Mn", "16d", 0.5, 0.5, 0.5], ["O", "8a", 0.125, 0.125, 0.125], ["O", "48f", 0.4236, 0.125, 0.125]], "relaxed_in": "r²SCAN+U (U = 1.7 eV on Mn)", "starting_structure": "a guess, made by putting other elements into another crystal's structure, and relaxing or resizing it with learned potentials"}, "ground_state": {"method": "r²SCAN+U", "program": "our DFT code", "energy_above_hull_meV_per_atom": 0, "magnetic_order": "ferromagnetic"}, "notes_on_the_results": {"notes": ["The remaining notes are on the crystal's structure and ground state.", "The gap depends on the magnetic order: on the k-points of the final runs in r²SCAN+U, an order with opposed spins at +6.5 meV per Gd or Mn atom has a gap about 0.4 eV wider than the given order's."]}, "run_times": {"this_property": ["Our DFT code, r²SCAN+U single point with density of states (22 atoms, 5×5×5 k-mesh, 10×10×10 k-mesh for the density of states, spin-polarised): 53 s on 16 vCPUs (Intel Xeon)."]}}